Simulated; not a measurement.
{"formula": "Ba5AlIr2O11", "space_group": "Pnma", "property": "band gap and magnetic moments under pressure", "method": {"name": "r²SCAN, from cells of slightly less and more volume with the shape and atoms relaxed, at 0 K", "program": "dft", "known_error": "In our tests of r²SCAN on nine mostly stiff crystals without moments, the gap's dE/d ln V was on average 1.0 eV from the measured one and its dE/dP 7 meV per GPa, though a soft crystal's error per GPa can be many times that, and those tests say nothing of a magnet's slopes."}, "notes": ["The slopes leave out spin–orbit coupling, which can change them.", "The remaining notes are on the crystal's structure and ground state.", "The magnetic orders were compared without spin–orbit coupling, which is strong on Ir, and can change which is lowest.", "r²SCAN can choose the wrong magnetic order, or give one to a crystal that really has none."], "caution": "Some of these results are doubtful; see the notes after them.", "structure": {"cell": {"a": 18.73, "b": 5.75, "c": 11.14}, "sites": [["Ba", "4c", 0.0266, 0.25, 0.1045], ["Ba", "4c", 0.0754, 0.25, 0.4699], ["Ba", "4c", 0.248, 0.25, 0.8692], ["Ba", "4c", 0.3268, 0.25, 0.5426], ["Ba", "4c", 0.3609, 0.25, 0.1863], ["Al", "4c", 0.1876, 0.25, 0.2349], ["Ir", "4c", 0.0622, 0.25, 0.7867], ["Ir", "4c", 0.4368, 0.25, 0.7923], ["O", "4c", 0.1496, 0.25, 0.6863], ["O", "4c", 0.2275, 0.25, 0.0938], ["O", "4c", 0.247, 0.25, 0.3542], ["O", "4c", 0.3977, 0.25, 0.9537], ["O", "4c", 0.4689, 0.25, 0.615], ["O", "8d", 0.0147, 0.0177, 0.6711], ["O", "8d", 0.1005, 0.0161, 0.8909], ["O", "8d", 0.1345, -0.0017, 0.246]], "relaxed_in": "r²SCAN", "starting_structure": "a measured one from the Crystallography Open Database"}, "values": {"gap_slope_with_pressure_meV_per_GPa": -0.5, "gap_slope_with_log_volume_eV": 0.04, "least_direct_gap_slope_with_log_volume_eV": -0.04, "log_moment_slope_with_log_volume": 0.99, "hydrostatic_bulk_modulus_GPa": 89.0}, "ground_state": {"method": "r²SCAN", "program": "dft", "energy_above_hull_meV_per_atom": 0, "band_gap_eV": 0.2, "band_gap_with_spin_orbit_eV": 0.19, "magnetic_order": "antiferromagnetic"}, "notes_on_the_results": {"notes": ["With 1% less and more volume (steps of 0.01 in ln V), and the shape and atoms relaxed, in the same magnetic order, the pressure changes by +0.91 and −0.87 GPa, which is a bulk modulus of 89.0 GPa. Each 1% of volume changes a by 0.44%, b by 0.28% and c by 0.28%.", "The r²SCAN gap changes by 0 meV when squeezed and by +1 meV when stretched, so dE/d ln V is 0.04 eV and dE/dP is −0.5 meV per GPa.", "The least direct gap changes by +1 meV when squeezed and by 0 meV when stretched, so its dE/d ln V is −0.04 eV and its dE/dP is 0.5 meV per GPa.", "The integral of the spin density's size, which is 0.06 μB per atom, changes by −0.96% when squeezed and by +1.02% when stretched, so d ln m/d ln V is 0.99.", "A slope of under 1 eV in the volume is within the method's error, so even its sign is unsure.", "The remaining notes are on the crystal's structure and ground state.", "The ground state's band edges weren't searched for again with spin–orbit coupling, so its gap with that may be too wide.", "Without a U, the gap in r²SCAN of a compound with moments on an open d shell can be several times too narrow."]}, "run_times": {"this_property": ["r²SCAN relaxation in a fixed cell, 7 runs (152 atoms, 18 k-points, spin-polarised): from 5.7 min (4 steps) to 36 min (7 steps) on 16 vCPUs, summing to 90 min.", "r²SCAN single point with band energies, 3 runs (152 atoms, 18 k-points, bands at 44 k-points, spin-polarised): 7.7 to 9.5 min each on 16 vCPUs (AMD EPYC), summing to 26 min.", "Together these used 31 vCPU-hours."]}}